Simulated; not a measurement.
{"reaction": "YCp2(OtBu) → YCp2 + OtBu", "what": "Loss of OtBu from (tert-butoxo)bis(cyclopentadienyl)yttrium as a radical, in the gas", "ligands": {"Cp": "cyclopentadienyl", "OtBu": "tert-butoxo"}, "about": "Each species is calculated as one uncharged molecule in vacuum, in its lowest form found, whatever its form in a real solid, liquid or vapour. Molecules are chosen to fill series, and some have never been made.", "series": ["Loss of OtBu from MCp2(OtBu) as a radical, in the gas", "Loss of X from YCp2X as a radical, in the gas", "Loss of OtBu from Y(OtBu)Z2 as a radical, in the gas"], "method": {"program": "The DFT code, in Gaussian basis sets, with all electrons and scalar relativity (X2C).", "structures": "Shapes, conformers and spins were searched with the learned potential OrbMol-v2. The lowest few of each spin were then relaxed in PBE0-D3(BJ), which also gave the harmonic vibrations. That used x2c-TZVPPall on C and H, and the energies' basis on other atoms.", "energies": "Single points on those structures, each with a search for lower electronic states, in x2c-TZVPPall (quadruple zeta from K on) with added diffuse functions, and with no counterpoise correction. Open shells are unrestricted, and so is a singlet where that lowers it. Each species has the spin that is lowest in ωB97M-V, which is the main method. ωB97M(2) is a double hybrid. Its second-order term can fail badly for a partly filled d shell, above all in the first row.", "CCSD(T)": "On restricted Hartree–Fock orbitals, in x2c-TZVPPall, plus MP2's change on going to x2c-QZVPPall with added diffuse functions. Hf to Hg instead have cc-pwCVTZ-PP and cc-pwCVQZ-PP, with core potentials. The valence is correlated, with any shells just under it, and the rest is frozen. It isn't extrapolated to a complete basis.", "thermal_terms": "An ideal gas at 1 bar, of rigid rotors with PBE0-D3(BJ)'s unscaled harmonic vibrations. The entropy of modes under about 100 cm⁻¹ is damped by Grimme's formula. Only one conformer counts, so entropies and free energies of floppy molecules are rough. All the methods share these terms, and the spin–orbit shift.", "charges_and_bond_orders": "Intrinsic charges and spin populations come from the DFT code's own form of intrinsic atomic orbitals, and bond orders are Wiberg–Mayer indices in similar orbitals.", "spin_orbit_coupling": "Its shift is that of self-consistent two-component PBE0, in a triple-zeta basis with spin–orbit core potentials on heavy atoms. A light degenerate radical has its first-order lowering instead, and a free F, Cl or Br atom has its hydride's shift plus that lowering (an atom's from the DFT code's built-in PBE atom)."}, "check_against_measurements": "This reaction counts as unchecked, as the check had too few cases like it. On 30 measured transition metals' bond enthalpies (nearly all to F, Cl or methyl, and none of them to Zr or Hf), ωB97M-V is off by a mean of 18 kJ/mol (4.8%), and passes the marks that were set beforehand.", "check_of_the_search": "Of 139 random reactions that were searched again, with 2.5 times the effort and other random starts, 0 of 263 species and 2 of 32 saddles came out over 4 kJ/mol lower. The largest fall in a barrier was 41 kJ/mol (13%). The reaction enthalpies moved by a mean of 0.1 kJ/mol (0.04%). That leaves out 1 whose repeat hadn't ended.", "doubts": ["Some of these results are doubtful; see the notes after them."], "products_less_reactants": {"enthalpy_at_298_K_kJ_per_mol": {"ωB97M-V": 494.9, "PBE0-D3(BJ)": 469.6, "r²SCAN-D4": 469.4, "ωB97M(2)": 489.2, "CCSD(T)": 499.6}, "agreement": "The 5 values agree on its sign. They span 30 kJ/mol, or 6% of ωB97M-V's.", "its_parts_kJ_per_mol": {"ωB97M-V electronic energy": 503.1, "spin–orbit shift": -0.8, "PBE0-D3(BJ) zero-point energy": -6.9, "heating to 298 K": -0.5}, "PBE0-D3(BJ)_entropy_at_298_K_J_per_mol_K": 174, "ωB97M-V_Gibbs_energy_at_1_bar_kJ_per_mol": {"298 K": 443, "500 K": 404, "700 K": 366}, "D3(BJ)_dispersion's_part_of_PBE0's_value_kJ_per_mol": 18.2}, "the_broken_bond_in_PBE0-D3(BJ)": {"ligand": "OtBu", "distances_Å": {"Y–O": 2.013}, "bond_order": 0.96, "relaxed_force_constant_N_per_m": 291, "ligand's_intrinsic_charge_e": -0.4, "ligand's_Bader_charge_e": -0.73, "electronic_energy_to_part_the_unrelaxed_fragments_kJ_per_mol": 486, "their_relaxation_afterwards_kJ_per_mol": {"the rest": -3, "the ligand": -5}}, "ceilings_on_the_rate": {"method": "A rough ceiling, as no path was searched: the equilibrium constant, times the rate at which the two products would rejoin if every collision of hard spheres 5 Å across did so, and at most kT/h. A barrier to rejoining, a change of spin or the need to line up makes the real rate lower, perhaps by powers of ten. It's the forward rate alone, in the high-pressure limit, so a small molecule at a reactor's pressure can be far slower, and a surface far faster. The rates aren't checked against measurements, and an error of 10 kJ/mol changes one 8-fold at 300 °C. The methods share their entropies, whose error can be tenfold too, and isn't in the spread.", "200 °C": {"log10_of_the_rate_per_s": {"ωB97M-V": -35.5, "PBE0-D3(BJ)": -32.7, "r²SCAN-D4": -32.7, "ωB97M(2)": -34.9, "CCSD(T)": -36.0}, "spread_across_methods_in_powers_of_ten": 3.3, "in_ωB97M-V": {"set_by": "the products' parting", "ΔH_kJ_per_mol": 493, "log10_of_the_prefactor_of_exp(−ΔH/RT)_per_s": 18.9}}, "300 °C": {"log10_of_the_rate_per_s": {"ωB97M-V": -25.9, "PBE0-D3(BJ)": -23.6, "r²SCAN-D4": -23.6, "ωB97M(2)": -25.4, "CCSD(T)": -26.3}, "spread_across_methods_in_powers_of_ten": 2.8, "in_ωB97M-V": {"set_by": "the products' parting", "ΔH_kJ_per_mol": 492, "log10_of_the_prefactor_of_exp(−ΔH/RT)_per_s": 18.9}}, "400 °C": {"log10_of_the_rate_per_s": {"ωB97M-V": -19.2, "PBE0-D3(BJ)": -17.2, "r²SCAN-D4": -17.2, "ωB97M(2)": -18.7, "CCSD(T)": -19.5}, "spread_across_methods_in_powers_of_ten": 2.3, "in_ωB97M-V": {"set_by": "the products' parting", "ΔH_kJ_per_mol": 490, "log10_of_the_prefactor_of_exp(−ΔH/RT)_per_s": 18.9}}}, "species": [{"species": "YCp2(OtBu)", "name": "(tert-butoxo)bis(cyclopentadienyl)yttrium", "formula": "C14H19OY", "spin": "singlet", "starts_relaxed": {"by the learned potential": 32, "by DFT, until clearly higher": 2}, "in_PBE0-D3(BJ)": {"bonds_to_the_centre": [{"ligand": "Cp", "count": 2, "binds": "by 5 of its 5 possible donor atoms", "distances_Å": {"Y–C": [2.635, 2.641, 2.643, 2.645, 2.655]}, "sum_of_those_bonds'_orders": 0.97, "ligand's_intrinsic_charge_e": -0.45}, {"ligand": "OtBu", "count": 1, "distances_Å": {"Y–O": 2.013}, "bond_order": 0.96, "relaxed_force_constant_N_per_m": 291, "ligand's_intrinsic_charge_e": -0.4}], "angles_degrees": {"Cp–Y–Cp": [131], "Cp–Y–O": [115]}, "centre's_charge_e": {"intrinsic": 1.29, "Bader": 2.04}, "dipole_moment_D": 0.05, "highest_filled_level_eV": -6.2, "orbital_gap_eV": 4.99, "zero_point_energy_kJ_per_mol": 767.1, "entropy_at_298_K_J_per_mol_K": 573, "strongest_harmonic_infrared_bands_[cm⁻¹,km/mol]": [[792, 440], [1058, 246], [1246, 326], [3124, 86], [3128, 101]], "atoms_Å": "Y 0.000 0.000 0.000; C -0.671 2.291 1.162; C 0.546 1.903 1.751; C 1.556 1.986 0.762; C 0.960 2.426 -0.433; C -0.419 2.601 -0.193; H -1.629 2.342 1.657; H 0.689 1.616 2.783; H 2.605 1.768 0.903; H 1.465 2.577 -1.375; H -1.149 2.951 -0.910; C -1.635 -0.916 1.889; C -0.590 -1.857 1.784; C -0.696 -2.490 0.525; C -1.790 -1.926 -0.153; C -2.369 -0.946 0.689; H -1.831 -0.278 2.738; H 0.137 -2.084 2.551; H -0.041 -3.258 0.141; H -2.130 -2.198 -1.142; H -3.244 -0.352 0.465; C 1.752 -2.589 -2.756; C 1.815 -1.067 -2.677; C 1.227 -0.453 -3.944; C 3.260 -0.611 -2.499; O 1.068 -0.638 -1.582; H 2.320 -2.972 -3.607; H 2.160 -3.028 -1.844; H 0.715 -2.915 -2.858; H 0.188 -0.766 -4.062; H 1.783 -0.758 -4.833; H 1.253 0.636 -3.877; H 3.886 -0.921 -3.339; H 3.301 0.477 -2.420; H 3.676 -1.037 -1.583"}}, {"species": "YCp2", "name": "bis(cyclopentadienyl)yttrium", "formula": "C10H10Y", "spin": "doublet", "⟨S²⟩_in_ωB97M-V": 0.751, "starts_relaxed": {"by the learned potential": 32, "by DFT, until clearly higher": 3}, "in_PBE0-D3(BJ)": {"bonds_to_the_centre": [{"ligand": "Cp", "count": 2, "binds": "by 5 of its 5 possible donor atoms", "distances_Å": {"Y–C": [2.611, 2.612, 2.614, 2.622, 2.627]}, "sum_of_those_bonds'_orders": 1.11, "ligand's_intrinsic_charge_e": -0.4}], "angles_degrees": {"Cp–Y–Cp": [136]}, "centre's_charge_e": {"intrinsic": 0.79, "Bader": 1.38}, "centre's_intrinsic_spin_population": 0.97, "dipole_moment_D": 0.14, "highest_filled_level_eV": -3.43, "orbital_gap_eV": 1.95, "zero_point_energy_kJ_per_mol": 439.0, "entropy_at_298_K_J_per_mol_K": 425, "strongest_harmonic_infrared_bands_[cm⁻¹,km/mol]": [[788, 168], [795, 180], [851, 52], [1038, 49], [3229, 101]], "atoms_Å": "Y 0.000 0.000 0.000; C 0.299 0.209 -2.585; C 0.656 -1.117 -2.268; C 1.850 -1.074 -1.516; C 2.226 0.276 -1.367; C 1.263 1.071 -2.023; H -0.562 0.514 -3.163; H 0.127 -2.008 -2.573; H 2.388 -1.929 -1.133; H 3.102 0.641 -0.851; H 1.276 2.148 -2.100; C -2.515 0.608 -0.362; C -2.476 -0.087 0.864; C -1.775 0.711 1.792; C -1.385 1.902 1.142; C -1.846 1.837 -0.189; H -2.990 0.266 -1.269; H -2.919 -1.052 1.060; H -1.582 0.462 2.825; H -0.852 2.728 1.589; H -1.716 2.599 -0.943"}}, {"species": "OtBu", "name": "tert-butoxyl radical", "formula": "C4H9O", "smiles": "CC(C)(C)[O]", "spin": "doublet", "⟨S²⟩_in_ωB97M-V": 0.754}], "notes_on_the_results": {"doubts": ["The DFT code warned of YCp2 in CCSD(T) (large singles), so that method's value is less sure."]}, "run_times": ["search over shapes, conformers and spins, with the learned potential OrbMol-v2, 3 runs (14 to 35 atoms): 17 to 388 s each on 4 vCPUs (AMD EPYC, Intel Xeon).", "PBE0-D3(BJ) relaxations and vibrations, in the DFT code (35 atoms): 593 s on 16 vCPUs (AMD EPYC).", "single points in four functionals, with PBE0's charges and bond orders, in the DFT code (35 atoms): 306 s on 16 vCPUs (AMD EPYC).", "PBE0-D3(BJ) relaxations and vibrations, in the DFT code (21 atoms): 814 s on 8 vCPUs (AMD EPYC).", "single points in four functionals, with PBE0's charges and bond orders, in the DFT code (21 atoms): 491 s on 8 vCPUs (AMD EPYC).", "PBE0-D3(BJ) relaxations and vibrations, in the DFT code (14 atoms): 50 s on 4 vCPUs (AMD EPYC).", "single points in four functionals, with PBE0's charges and bond orders, in the DFT code (14 atoms): 85 s on 4 vCPUs (AMD EPYC).", "PBE0 single points without and with spin–orbit coupling, in the DFT code (35 atoms): 55 s on 16 vCPUs (AMD EPYC).", "CCSD(T) in a triple-zeta basis, and MP2 in a quadruple-zeta one, in the DFT code, 2 runs (21 to 35 atoms): 86 to 146 s each on one H200.", "PBE0 single points without and with spin–orbit coupling, in the DFT code (21 atoms): 301 s on 8 vCPUs (AMD EPYC).", "PBE0 single points without and with spin–orbit coupling, in the DFT code (14 atoms): 50 s on 4 vCPUs (AMD EPYC).", "CCSD(T) in a triple-zeta basis, and MP2 in a quadruple-zeta one, in the DFT code (14 atoms): 158 s on 16 vCPUs (AMD EPYC).", "PBE0-D3(BJ) single points of the two unrelaxed fragments, in the DFT code (21 atoms): 30 s on 16 vCPUs (AMD EPYC)."]}